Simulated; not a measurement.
{"formula": "LaSeF", "space_group": "P6_3/mmc", "property": "surface energy and band edges", "of": {"face": "(0 0 0 1)", "termination": "half a plane of LaF, with Se at 2.06 Å beneath it as cut"}, "method": {"name": "r²SCAN on a slab, with HSE06 for the band edges that are marked so", "program": "dft", "known_error": "In our tests on ten faces, ionisation energies were on average 0.4 eV off in HSE06 and 0.8 in r²SCAN, and up to 1.1 and 1.7 too low (MgO), and seven faces' affinities 0.3 and 0.4 eV off on average, and up to 0.9 and 1.2; the surface energy is untested."}, "notes": ["The cut leaves half of one plane on each side, and a face that ends in a whole plane can have very different values.", "The cut breaks 19.4 La–Se (3.19 Å) and 6.5 La–F (2.44 Å) bonds per nm², for the two new faces together.", "The slab is bare and stoichiometric. A learned potential (PET-OMat) chose its cut and starting positions, from which r²SCAN relaxed it, with its middle held. A reconstruction may have been missed.", "The remaining notes are on the crystal's structure and ground state.", "The gap in r²SCAN is typically 20 to 30% too narrow, by our tests."], "caution": "Some of these results are doubtful; see the notes after them.", "values": {"surface_energy_J_per_m2": 0.8, "ionisation_energy_eV": 4.34, "electron_affinity_eV": 2.19, "ionisation_energy_hse06_eV": 4.62, "electron_affinity_hse06_eV": 1.99, "gap_at_face_eV": 2.14, "tensile_surface_stress_averaged_over_directions_N_per_m": 0.6, "outer_atoms_move_out_from_slab_middle_A": {"La": -0.42, "F": 0.72}}, "structure": {"cell": {"a": 4.223, "c": 8.247}, "sites": [["La", "2c", "1/3", "2/3", 0.25], ["Se", "2a", 0, 0, 0], ["F", "2d", "1/3", "2/3", 0.75]], "relaxed_in": "r²SCAN", "starting_structure": "a calculated one from the Materials Project", "slab": {"atoms": 36, "thickness_A": 24.7, "surface_cell": {"a": 4.22, "b": 7.31, "gamma": 90.0}}}, "ground_state": {"method": "r²SCAN", "program": "dft", "energy_above_hull_meV_per_atom": 0, "magnetic_order": "none"}, "notes_on_the_results": {"notes": ["Relaxing moves F atoms by up to 1.0 Å, so the values are of a face that has rearranged, and may no longer end as it was cut.", "Another cut of this face gives 0.88 J/m².", "The remaining notes are on the crystal's structure and ground state.", "Only estimates put some other structures of this formula higher, so one may still be lower. They rest partly on a stored DFT result in the DFT code's r²SCAN+D4, shifted by a fit to the scale of the DFT code's r²SCAN, and partly on structures that a learned potential relaxed, and DFT didn't."]}, "run_times": {"this_property": ["The learned potential PET-OMat, first guess at the structure, which DFT may not use (6 atoms): 14 s on 4 vCPUs (AMD EPYC).", "The learned potential PET-OMat, screening and relaxations of candidate slabs, 3 runs (at most 128 atoms): from 29 s (1 face) to 5.5 min (13 faces) on 16 vCPUs (AMD EPYC), summing to 7.0 min.", "r²SCAN relaxation in a fixed cell, 8 runs (cell with vacuum): from 13 s (24 atoms, 12 k-points, 4 steps) to 66 s (60 atoms, 4 k-points, 7 steps) on 16 vCPUs, summing to 5.0 min.", "r²SCAN single point, 10 runs: from 6 s (6 atoms, 105 k-points) to 87 s (36 atoms, 15 k-points, cell with vacuum) on 4 vCPUs (AMD EPYC), summing to 5.4 min.", "r²SCAN single point, 5 runs (cell with vacuum): from 17 s (36 atoms, 15 k-points) to 65 s (84 atoms, 9 k-points) on 16 vCPUs (AMD EPYC), summing to 2.9 min.", "r²SCAN single point with band energies, 4 runs (cell with vacuum): from 39 s (36 atoms, 15 k-points, bands at 26 k-points) to 3.0 min (84 atoms, 9 k-points, bands at 17 k-points) on 16 vCPUs (AMD EPYC), summing to 5.9 min.", "r²SCAN single point with band energies, 2 runs (6 atoms, bands at 1 k-point): 5 s (108 k-points) and 5 s (75 k-points) on 4 vCPUs (AMD EPYC).", "HSE06 single point (6 atoms, 108 k-points): 13 s on 16 vCPUs (AMD EPYC).", "HSE06 single point, 3 runs (24 atoms, 6 k-points, cell with vacuum): 7.2 to 11 min each on 16 vCPUs, summing to 29 min.", "HSE06 single point (60 atoms, 4 k-points, cell with vacuum): 3.1 h on 32 vCPUs (AMD EPYC).", "Together these used 113 vCPU-hours.", "These runs were for 4 cuts of its faces together."]}}